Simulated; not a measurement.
{"formula": "TlMn3(CO3)4", "space_group": "R32", "property": "relaxed structure and formation energy", "method": {"name": "r²SCAN+U (U = 1.7 eV on Mn)", "program": "dft", "known_error": "On oxides and halides with a U in our tests, it missed measured formation enthalpies by 0.03 eV per atom and volumes by 1% on average. Its competing phases and elements may have used any of our builds. Put on one zero, their energies agreed within 0.13 meV per atom in nine of ten, but about one magnetic run in fifty ended in another state."}, "notes": ["A learned potential took the relaxation's first steps, and DFT finished it. No distortion of lower symmetry was looked for, except any that an order of spins or orbitals brings, so the crystal may be unstable against one.", "The values with spin–orbit coupling rest on a further run, with no atom moved and the spins started along c. All the others leave it out.", "The hull is built from a list of measured and predicted phases of these elements, in the same method. Most of those were relaxed by a learned potential and then loosely by DFT, which in a few left the potential's cell as it was.", "The energies of the metals with a U, and of O₂, F₂ and Cl₂, each have a shift that is fitted to measured formation enthalpies.", "A label such as C1 counts that element's sites, in the structure's order.", "Our list of phases has no other structure of this formula, so none was compared.", "r²SCAN+U can choose the wrong magnetic order, or give one to a crystal that really has none."], "caution": "Some of these results are doubtful; see the notes after them.", "structure": {"cell": {"a": 9.811, "c": 8.17}, "sites": [["Tl", "3a", 0, 0, 0], ["Mn", "9d", 0.539, 0, 0], ["C", "3b", 0, 0, 0.5], ["C", "9e", 0.4594, 0, 0.5], ["O", "9e", 0.5906, 0, 0.5], ["O", "9e", 0.8687, 0, 0.5], ["O", "18f", 0.0039, 0.2076, 0.1862]], "relaxed_in": "r²SCAN+U (U = 1.7 eV on Mn)", "before_relaxation": {"source": "a calculated one from the Alexandria database", "space_group": "R32", "cell": {"a": 9.938, "c": 8.305}, "sites": [["Tl", "3a", 0, 0, 0], ["Mn", "9d", 0.539, 0, 0], ["C", "3b", 0, 0, 0.5], ["C", "9e", 0.4603, 0, 0.5], ["O", "9e", 0.5909, 0, 0.5], ["O", "9e", 0.869, 0, 0.5], ["O", "18f", 0.0031, 0.2073, 0.1848]]}}, "values": {"formation_energy_eV_per_atom": -1.682, "energy_above_hull_meV_per_atom": 36, "band_gap_eV": 0.0, "states_at_fermi_level_per_eV_per_atom": 0.05, "unenhanced_sommerfeld_coefficient_mJ_per_K2_per_mol_of_atoms": 0.11, "density_g_per_cm3": 4.46, "volume_Å3_per_atom": 11.35, "magnetic_order": "ferromagnetic", "kind_of_order_is_decided_in_this_method": true, "net_moment_μB_per_formula_unit": 14.0, "formation_energy_with_spin_orbit_eV_per_atom": -1.674, "band_gap_with_spin_orbit_eV": 0.0, "states_at_fermi_level_with_spin_orbit_per_eV_per_atom": 0.05, "dimensions_of_bonding": 3, "is_polar": false, "nearest_neighbours_Å": {"C–O": 1.28, "Mn–O": 2.11, "Tl–O": 2.53}, "neighbours": {"Tl": "6 O at 2.53 Å [TlO₆ trigonal prism]", "Mn": "6 O (2 at 2.11, 2 at 2.21 and 2 at 2.22 Å) [MnO₆ octahedron, angles 76 to 99°]", "C1 and C2": "3 O at 1.28 to 1.29 Å", "O1 and O2": "1 C at 1.29 Å and 2 Mn at 2.21 to 2.22 Å", "O3": "1 C at 1.28 Å, 1 Mn at 2.11 Å (C–O–Mn 136°) and 1 Tl at 2.53 Å"}, "shortest_distances_of_other_pairs_Å": {"Mn–Mn": 3.48, "Tl–Mn": 3.95}, "lowest_mixture_of_other_formulas": [{"formula": "MnCO3", "space_group": "R-3c", "share_of_atoms": 0.5, "formation_energy_eV_per_atom": -1.855, "structure_is_from": "the Materials Project"}, {"formula": "TlMn(CO3)2", "space_group": "P-1", "share_of_atoms": 0.5, "formation_energy_eV_per_atom": -1.582, "structure_is_by_analogy": true}], "energy_above_that_mixture_meV_per_atom": 36}, "notes_on_the_results": {"notes": ["The states at the Fermi level are averaged over about 0.1 eV. Its bands overlap so little that this average may be what gives it most of them, so they and the Sommerfeld coefficient are only rough.", "Through its 6 O, Tl shares corners with 6 Mn and 6 C. Through its 6 O, Mn shares edges with 2 Mn, and corners with 2 Tl and 6 C. Through its 3 O, C1 shares corners with 6 Mn. Through its 3 O, C2 shares corners with 2 Tl and 4 Mn.", "The formation energy is relative to hcp Tl, Mn's fitted energy, graphite and O₂'s fitted energy.", "The gap depends on the magnetic order: on the k-points of the final runs in r²SCAN+U, an order with opposed spins at +5.0 meV per Mn has a gap of about 0.4 eV, where the given order has none.", "Occupations of the d shells' natural orbitals, out of 1 for each spin, with U = 1.7 eV on Mn: Mn, majority 1.00 × 3, 0.99, 0.97 and minority 0.08 × 2, 0.02 × 3.", "The electrons with a U may settle in several states, and this is the lowest that a search found in this cell.", "It has no gap, as the valence and conduction bands overlap, by at least 0.09 eV.", "With spin–orbit coupling it has no gap, as the valence and conduction bands, of both spins together, overlap by at least 0.08 eV. Without it there is none, as they overlap by at least 0.09 eV. The two overlaps come from different k-points, so a change in them needn't all be the coupling's.", "The crystal comes out as a metal with its U, which suits insulators: a U favours moments, and an order of charges or orbitals that would open a gap can be missed."]}, "run_times": {"relaxation_and_ground_state": ["The learned potential PET-OMat, first guess at the structure, which DFT may not use (20 atoms): 11 s on 4 vCPUs (AMD EPYC).", "r²SCAN+U single point, 7 runs (20 atoms, spin-polarised): from 17 s (3×3×3 k-mesh, light settings) to 62 s (128 k-points, light settings) on 4 vCPUs (Intel Xeon), summing to 4.8 min.", "r²SCAN+U single point, 15 runs (spin-polarised): from 15 s (40 atoms, 50 k-points, light settings) to 3.4 min (80 atoms, 128 k-points) on 16 vCPUs, summing to 14 min.", "r²SCAN+U search for the lowest filling of the orbitals, 2 runs (20 atoms, 3×3×3 k-mesh, spin-polarised, light settings): 35 to 99 s each on 4 vCPUs (Intel Xeon).", "r²SCAN+U relaxation, 4 runs (spin-polarised): from 54 s (20 atoms, 176 k-points, 5 steps) to 3.0 min (80 atoms, 24 k-points, 5 steps) on 16 vCPUs (Intel Xeon), summing to 5.9 min.", "r²SCAN+U single point with band energies, 4 runs (20 atoms, 8×8×8 k-mesh, spin-polarised): from 26 s (bands at 21 k-points) to 1.8 min (bands at 418 k-points) on 16 vCPUs, summing to 4.7 min.", "r²SCAN+U single point with density of states (20 atoms, 100 k-points, 800-point k-mesh for the density of states, spin-polarised): 35 s on 16 vCPUs (Intel Xeon).", "r²SCAN+U+SOC single point with density of states (20 atoms, 100 k-points, 800-point k-mesh for the density of states): 2.1 min on 16 vCPUs (Intel Xeon).", "r²SCAN+U+SOC single point with band energies (20 atoms, 100 k-points, bands at 17 k-points): 38 s on 16 vCPUs (Intel Xeon).", "Together these used 7.9 vCPU-hours."]}}